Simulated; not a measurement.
{"formula": "Y4AlN3", "space_group": "P6_3/mmc", "property": "orbital make-up of the electronic states", "method": {"name": "r²SCAN, with Löwdin's projections of the states", "program": "our DFT code", "known_error": "In our tests on 61 crystals, our DFT code and VASP agreed within 0.05 eV on a centre and 1 point on a share nine times in ten, but another choice of orbitals often changes a share by 10 to 60% of itself, and typically moves a centre by 0.1 eV, or by 0.3 for an early metal's d and 0.7 for a metal's p."}, "notes": ["Our DFT code projects the states on free atoms' orbitals, made orthogonal by Löwdin's method, and our own script averages over energy, so counts and shares are approximate.", "A shell's centre is the mean energy of the middle 80% of its filled states, over all its element's atoms, and its marks are the means around their 10% and 90% points. Its count includes its share of the bonds, so a formally empty shell has one too.", "What a shell has below the lowest energy that is counted, as in the 2s bands of N, O and F, is left out, so its count can be short.", "Energies are from the Fermi level, and states are counted down to −12 eV. A shell may have gaps between its marks, so its centre is a mean and needn't be a level. Weight in a distant band can pull a mark far out, and the centre too.", "Densities of states are of both spins, and are converged to about 5%, except beside narrow peaks and in dips. Those at the Fermi level are averaged over about 0.1 eV, so beside a steep edge they take in its tail.", "The rest of the states lies in shells that aren't named, such as most elements' outer s, or in no orbital, as between the atoms. Most metals' empty p shells aren't projected on, so their neighbours' counts and shares take in part of that weight.", "The d shell of Y is wide enough to take in part of the neighbours' states, so its weight in the filled states and at the Fermi level can be too high."], "structure": {"cell": {"a": 3.478, "c": 26.678}, "sites": [["Y", "4e", 0, 0, 0.1555], ["Y", "4f", "1/3", "2/3", 0.0517], ["Al", "2c", "1/3", "2/3", 0.25], ["N", "2a", 0, 0, 0], ["N", "4f", "1/3", "2/3", 0.6078]], "relaxed_in": "r²SCAN", "starting_structure": "a calculated one from the Open Quantum Materials Database"}, "values": {"filled_shells": {"Y 4d": {"electrons_per_atom": 1.6, "centre_eV": -2.89, "lower_mark_eV": -4.6, "upper_mark_eV": -0.4}, "Al 3p": {"electrons_per_atom": 2.2, "centre_eV": -1.44, "lower_mark_eV": -4.7, "upper_mark_eV": -0.4}, "N 2p": {"electrons_per_atom": 4.2, "centre_eV": -3.34, "lower_mark_eV": -4.4, "upper_mark_eV": -2.6}}, "states_at_the_fermi_level_per_eV_per_atom": 0.25, "mean_states_per_eV_per_atom_in_ranges_from_the_fermi_level": {"−1.5 to 0 eV": 0.31, "−0.3 to 0 eV": 0.23, "0 to 0.3 eV": 0.24, "0 to 1.5 eV": 0.29}, "shares_at_the_fermi_level_percent": {"Y 4d": 71, "Al 3p": 19, "N 2p": 4, "the rest": 6}, "states_at_the_fermi_level_per_eV_per_atom_of_its_element": {"Y 4d": 0.35, "Al 3p": 0.38, "N 2p": 0.025}}, "ground_state": {"method": "r²SCAN", "program": "our DFT code", "energy_above_hull_meV_per_atom": 86, "magnetic_order": "none"}, "notes_on_the_results": {"notes": ["Within 1.5 eV of the Fermi level the density of states, per eV and atom and averaged over about 0.1 eV, is highest (0.58) at −0.45 eV. It stays above half of that from −0.88 to −0.33 eV. Within 1.5 eV of the Fermi level it is lowest (0.12) at the lower end of that range."]}, "run_times": {"this_property": ["Our DFT code, r²SCAN single point with density of states (16 atoms, 432 k-points, 1,452-point k-mesh for the density of states): 18 s on 16 vCPUs (AMD EPYC)."]}}